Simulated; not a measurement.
{"formula": "C20H28Cu3N4O16", "space_group": "P-1", "property": "refractive index and optical absorption", "method": {"name": "r²SCAN+rVV10 by independent particles, moved to HSE06's gap, without excitons, local fields, phonons or spin–orbit coupling", "program": "dft", "known_error": "We have no test on magnets, and in our tests on 54 other crystals with direct gaps over 1.2 eV, it missed the refractive index measured below the gap by 3% on average."}, "notes": ["The onsets share the error of HSE06's gap. In our tests on nine magnetic oxides of copper, HSE06's gap was always wider than the measured one, by 1.4 eV on average.", "Coordinates of k are in the reciprocal axes of the conventional cell.", "The remaining notes are on the crystal's structure and ground state.", "r²SCAN binds monovalent Cu in oxides too weakly against divalent Cu and the metal, by about 0.1 eV for each Cu atom in our test against measurement. So it makes Cu₂O unstable against CuO and Cu, though the real one is stable.", "Without a U, the gap in r²SCAN+rVV10 of a compound with moments on an open d shell can be several times too narrow.", "r²SCAN+rVV10 can choose the wrong magnetic order, or give one to a crystal that really has none."], "caution": "Some of these results are doubtful; see the notes after them.", "values": {"refractive_index_at_long_wavelengths": 1.63, "electronic_permittivity": 2.65, "refractive_index_at_589_nm": 1.65, "refractive_index_at_589_nm_by_polarisation": {"at 32° from c": 1.56, "at 29° from a": 1.64, "at 28° from b": 1.74}, "birefringence_at_long_wavelengths": 0.163, "birefringence_at_589_nm": 0.177, "abbe_number": 38, "onset_of_direct_absorption_at_1_per_μm_eV": 4.02, "onset_above_band_gap_eV": 0.01, "onset_of_direct_absorption_at_10_per_μm_eV": 4.49, "direct_absorption_at_589_nm_per_μm": 0, "efficiency_of_an_ideal_solar_cell_0.5_μm_thick_by_direct_absorption_percent": 0.0}, "structure": {"cell": {"a": 7.559, "b": 8.784, "c": 10.204, "alpha": 98.8, "beta": 90.23, "gamma": 100.88}, "sites": [["N", "2i", 0.0003, 0.5928, 0.314], ["N", "2i", 0.3706, 0.7645, 0.3137], ["H", "2i", 0.0278, 0.1874, 0.7319], ["H", "2i", 0.0627, 0.452, 0.7764], ["H", "2i", 0.0695, 0.4757, 0.6237], ["H", "2i", 0.1003, 0.9536, 0.5026], ["H", "2i", 0.1501, 0.2441, 0.5939], ["H", "2i", 0.1536, 0.7737, 0.5251], ["H", "2i", 0.265, 0.0373, 0.8136], ["H", "2i", 0.2802, 0.5375, 0.9549], ["H", "2i", 0.2848, 0.7941, 0.966], ["H", "2i", 0.3192, 0.1339, 0.4172], ["H", "2i", 0.3752, 0.9336, 0.0724], ["H", "2i", 0.3685, 0.5785, 0.8216], ["H", "2i", 0.3947, 0.8103, 0.7041], ["H", "2i", 0.4276, 0.3074, 0.8021], ["Cu", "1a", 0, 0, 0], ["Cu", "2i", 0.2484, 0.5449, 0.3152], ["C", "2i", 0.0225, 0.2438, 0.6443], ["C", "2i", 0.1034, 0.2328, 0.2053], ["C", "2i", 0.1328, 0.8456, 0.45], ["C", "2i", 0.1667, 0.3012, 0.0783], ["C", "2i", 0.3011, 0.8849, 0.3764], ["C", "2i", 0.3873, 0.0554, 0.7598], ["C", "2i", 0.3817, 0.0396, 0.3693], ["C", "2i", 0.444, 0.524, 0.5612], ["C", "2i", 0.4607, 0.9299, 0.6989], ["C", "2i", 0.4771, 0.2062, 0.753], ["O", "2i", 0.0295, 0.0899, 0.1887], ["O", "2i", 0.1312, 0.2071, 0.9708], ["O", "2i", 0.1292, 0.3199, 0.3155], ["O", "2i", 0.2465, 0.4405, 0.0908], ["O", "2i", 0.2764, 0.6015, 0.8842], ["O", "2i", 0.2764, 0.9007, 0.0081], ["O", "2i", 0.2971, 0.5613, 0.5405], ["O", "2i", 0.4883, 0.4777, 0.3253]], "relaxed_in": "r²SCAN+rVV10", "starting_structure": "a measured one from the Crystallography Open Database"}, "ground_state": {"method": "r²SCAN+rVV10", "program": "dft", "energy_above_hull_meV_per_atom": 167, "magnetic_order": "ferrimagnetic", "kind_of_order_is_decided_in_this_method": false}, "notes_on_the_results": {"notes": ["Every transition is moved up by 2.59 eV, which makes the least direct gap 4.02 eV, as in HSE06. That is also its band gap, to within 0.02 eV.", "The transition across r²SCAN+rVV10's least direct gap, at a point near k = (0.06, −0.2, 0.14), is weak: its Kane energy 2|p|²/m is 0.05 eV, as a mean over polarisations. No transition at that point up to 3.0 eV higher has a mean Kane energy of 1 eV.", "Some polarisation reaches 1 per μm at 4.02 eV, but from 5.13 to 5.32 eV none does, and only at 5.47 eV do they all. The first polarisation lies at 44° from c and the last at 31° from c, 61° apart. In between, the strongest absorption falls back to 0.07 per μm, at 4.24 eV.", "Up to 11 eV, the mean ε₂, smoothed by 0.1 eV, has peaks of 0.52 at 4.5 eV, 2.4 at 7.2 eV and 3.1 at 8.0 eV.", "The shift exceeds the gap that it corrects, so the strength of the absorption near the edge is uncertain. Where that absorption is strong, the index is uncertain too, even at long wavelengths. In a magnet one shift for all transitions is crude, and those within an ion's own shell, which colour many such crystals, are missing. Local fields would lower the index and the absorption most for light polarised perpendicular to its chains.", "A weaker band lies below the main absorption, and the onset at 1 per μm may be either's.", "The remaining notes are on the crystal's structure and ground state.", "The magnetic order is undecided, since the lowest states are too close to rank with confidence."]}, "run_times": {"this_property": ["HSE06 single point with band energies (71 atoms, 12 k-points, bands at 8 k-points, spin-polarised): 1.7 min on 32 vCPUs (AMD EPYC).", "r²SCAN+rVV10 single point with independent-particle optics (71 atoms, 64 k-points, 305 bands, k·p interpolation between the k-points, spin-polarised): 3.8 min on 16 vCPUs (AMD EPYC).", "r²SCAN+rVV10 single point with independent-particle optics (71 atoms, 64 k-points, 1 k-point for the optics, 84 empty bands, spin-polarised): 3.5 min on 16 vCPUs (AMD EPYC).", "Together these used 2.8 vCPU-hours."]}}